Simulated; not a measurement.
{"formula": "Sr3SnO", "space_group": "Pm-3m", "property": "point defect", "of": {"defect": "B on Sn's site"}, "method": {"name": "HSE06 supercell at one k-point, with the atoms held where r²SCAN+rVV10 left them after a search in PBEsol, and corrected for its size", "program": "VASP 6.6.1, with our DFT code for the band gap and the permittivities, our DFT code for the step to the valence-band top, and pydefect 0.10.1 for the correction", "known_error": "Only two deep acceptors' levels were checked, which were 0.06 and 0.13 eV deeper than measured; those tests had no host whose gap r²SCAN closes. Any check of this hybrid's levels against measurement, here or in the notes, used r²SCAN's step from the supercell's highest filled level to the valence-band top. None was repeated with the hybrid's own step, which is used here. That step is calculated in our DFT code, and is taken to be the same in VASP."}, "notes": ["Only the nearest neighbours are listed, so longer bonds may be left out.", "The values leave out spin–orbit coupling."], "caution": "Some of these results are doubtful; see the notes after them.", "values": {"host_band_gap_eV": 0.16, "stable_charges": [0, -1], "transition_levels": [{"charges": "0/-1", "above_valence_band_eV": 0.05, "below_conduction_band_eV": 0.1}]}, "structure": {"cell": {"a": 5.121}, "sites": [["Sr", "3c", 0, 0.5, 0.5], ["Sn", "1a", 0, 0, 0], ["O", "1b", 0.5, 0.5, 0.5]], "relaxed_in": "r²SCAN+rVV10", "starting_structure": "a calculated one from the Materials Project"}, "ground_state": {"method": "r²SCAN+rVV10", "program": "our DFT code", "energy_above_hull_meV_per_atom": 0, "magnetic_order": "none"}, "notes_on_the_results": {"notes": ["Charges from +1 to −1 were calculated, in a supercell of 50 atoms whose images lie 11.5 Å apart. There, at one mean-value k-point, away from Γ, VASP relaxed eight defect structures with PBEsol, and then, with r²SCAN+rVV10, the best at each charge that the defect held. A relaxation stops, often at its first step in the second functional, once it is predicted to gain under 4 meV more in the first or 8 meV in the second, and that gain is counted. One that runs out of steps may have up to 50 meV left. The size correction (after Kumagai and Oba) uses a static permittivity of 47, from our DFT code's perturbation theory with r²SCAN. That functional gives this crystal next to no gap, so the permittivity is a rough one, from a coarse k-mesh that avoids the points of high symmetry.", "VASP then ran HSE06 on three of the defect's structures and on the perfect cell, with the atoms held. Those are the states that were stable in r²SCAN or might become so, and the hybrid hasn't tested any other charge. The valence-band top is the perfect cell's highest level, moved by HSE06's own step from its k-point to the true top, and the gap of 0.2 eV is HSE06's by our DFT code. The step from the perfect cell's highest filled level to the valence-band top is 0.66 eV, by two HSE06 runs in our DFT code on r²SCAN+rVV10's structures: the perfect supercell at its one k-point, and the crystal's own cell on a k-mesh. Having only one k-point shifts that level, usually downwards through the exact exchange, and counting the step from it cancels that error.", "As the Fermi level rises through the gap, the defect's charge goes from 0 to −1. (0/−1) lies 0.05 eV above the valence-band top and 0.10 eV below the conduction-band bottom. No positive state was found to be stable in the gap (though the crossing (+1/0) lies only 0.29 eV inside the valence band).", "Counting from the valence-band top, the study from r²SCAN+rVV10's energies, in the same gap, has (0/−1) at 0.09 eV.", "At a charge of −1, it has 12 Sr at 3.48 to 3.60 Å, where Sn had 12 Sr at 3.62 Å. At a charge of 0, with one unpaired electron and 57% of the atoms' spin on one B, it has 10 Sr at 3.21 to 3.88 Å, where Sn had 12 Sr at 3.62 Å (of which 2 Sr are now 3.98 to 4.02 Å away), and lies 0.4 Å off the site.", "At a charge of +1 at least one starting structure didn't settle, or rearranged the whole cell, and is left out.", "The level (0/−1) lies so near the conduction-band bottom that the charge −1 may not be stable.", "The remaining notes are on the crystal's structure and ground state.", "The ground state's bands, in r²SCAN+rVV10, touch or overlap only slightly, and that functional can close a real gap."]}, "run_times": {"this_property": ["Our DFT code, r²SCAN single point, 2 runs (5 atoms): 6 s (5×5×5 k-mesh) and 9 s (686 k-points) on 4 vCPUs (AMD EPYC).", "Our DFT code, r²SCAN single point with band energies, 4 runs (5 atoms): from 5 s (128 k-points, bands at 4 k-points) to 22 s (500 k-points, bands at 204 k-points) on 4 vCPUs (AMD EPYC), summing to 47 s.", "Our DFT code, HSE06 single point (5 atoms, 108 k-points): 8 s on 16 vCPUs (AMD EPYC).", "Our DFT code, HSE06 single point with band energies, 3 runs (5 atoms, 108 k-points, bands at 2 k-points): 16 to 23 s each on 16 vCPUs (AMD EPYC), summing to 59 s.", "Our DFT code, r²SCAN DFPT permittivity and Born charges with their ground state (5 atoms, 54 k-points): 31 s on 4 vCPUs (AMD EPYC).", "Our DFT code, r²SCAN DFPT Γ-point phonons with their ground state (5 atoms, 54 k-points): 1.8 min on 4 vCPUs (AMD EPYC).", "pydefect, finite-size charge corrections, 15 runs: 2 to 3 s each on 4 vCPUs, summing to 36 s.", "Our DFT code, HSE06 single point of the perfect supercell for the step to the valence-band top (50 atoms, 1 k-point): 41 s on 16 vCPUs (Intel Xeon).", "Our DFT code, HSE06 single point with band edges for the step to the valence-band top (5 atoms, 125 k-points): 18 s on 16 vCPUs (Intel Xeon).", "Its runs, timed or not, include those on the perfect crystal, and the semilocal search for the defect's structures."]}}